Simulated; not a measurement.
{"material": "amorphous Ga₂Si₂O₇ on Ge", "family": "amorphous insulators on silicon, germanium and other cubic channels", "design": {"channel": "Ge", "host": "Ga", "guest": "Si", "share": 0.5, "nitrogen": 0}, "what": "one periodic stack of amorphous Ga₂Si₂O₇ and Ge(001), with two interfaces", "formula": "Ga26Ge88O107Si26", "method": "A stack is periodic, with two abrupt interfaces on Ge(001), and has no native oxide, interlayer, hydrogen or fixed charge. The insulator has just enough extra anions to take the electrons of the faces' cut bonds. The insulator was melted and quenched between the faces by the learned potential PET-MAD, with every mass set to 25 u, under restraints that keep the channel whole, its back bonds free of anions, the anions apart and the film unpolarised. Then r²SCAN relaxed it for up to about eight steps at one k-point, with the channel's inner planes held, and lined up the two sides by the potentials at their atoms. The insulator's edges are medians over 6 cells of the glass alone, which PET-MAD quenched and r²SCAN relaxed. They are from PBE0 with 1/ε∞ of exact exchange, in one snapshot of PET-MAD's zero-point and 300 K vibrations. The channel's edges are HSE06's at r²SCAN's lattice, with the valence edge raised as spin–orbit coupling raises r²SCAN's. The code is our DFT code, but for the channel's lattice and spin–orbit shift and the glass's ε∞, which are VASP's.", "check_against_measurements": {"summary": "This method failed its check, against internal photoemission from one group on 12 channels and photoemission from seven groups on silicon. Between channels, a change in the insulator's conduction edge over the channel's valence edge was 0.68 eV off (root mean square), where 0.5 was allowed and predicting no change gives 0.70. A change of insulator was 0.69 eV off for electrons, against 0.64, and 0.87 for holes, against 0.92. Without silica, both were about twice as far off as predicting no change. Against internal photoemission, the conduction edges of insulators other than silica lay 0.5 eV too low on silicon, on average, and 0.5 eV too high on germanium. Barriers for holes were 0.7 eV too high on average, and Al₂O₃'s and HfO₂'s on silicon 0.9 to 2.3 eV too high. Nine of the alloy channels weren't compared, SiGe among them. The channel's gap, which the barrier for electrons subtracts, is unchecked, as are the density, the permittivity and the bonds.", "properties": {}}, "caveats": ["The potential feels no long-range field, and it sets where the ions near the interface end up, and so the interface's dipole. Melting eight pairs again in r²SCAN moved their mean barriers by up to 0.7 eV, and the standard errors leave that out.", "A stack has a gap if r²SCAN gives it over 0.3 eV at its one k-point. The others are averaged in, and the mean is unsound if they are the majority.", "By our own rule, a cell is partly crystallised if its cations' strongest Bragg peak is over half a perfect crystal's. Glassy ones have 0.15 to 0.4 of it, and some lie between.", "The hybrid's gaps of these glasses can miss those of real films by about 2 eV either way. Silica's is 9.9 eV against a measured 8.9 (Afanas'ev and Stesmans, 2000)."], "this_stack": {"electron_barrier_ev": 1.873, "hole_barrier_ev": 4.346, "r2scan_gap_at_one_k_point_ev": 0.897}, "mean_of_all_stacks": {"electron_barrier_ev": 2.037, "hole_barrier_ev": 4.182, "percent_with_a_gap": 100.0}, "partly_crystallised": false, "strongest_bragg_peak_of_the_cations": 0.201, "mean_atom_of_the_channel_faces": {"bonds_to_insulator_anions": 2.125, "bonds_to_insulator_cations": 0.0, "bonds_along_the_face": 0.0, "share_with_under_four_bonds": 0.0}, "largest_force_left_ev_angstrom": 0.033, "quench_ps": 13.8, "structure_from_learned_potential": {"lattice_angstrom": [[11.361, 0.0, 0.0], [0.0, 11.361, 0.0], [0.0, 0.0, 33.852]], "sites_fractional": [["Ge", 0.9832, 0.9868, 0.4194], ["Ge", 0.2889, 0.267, 0.4243], ["Ge", 0.9864, 0.4772, 0.4159], ["Ge", 0.2731, 0.7732, 0.4177], ["Ge", 0.4953, 0.985, 0.4174], ["Ge", 0.7826, 0.2704, 0.4186], ["Ge", 0.4858, 0.4878, 0.4222], ["Ge", 0.7636, 0.7736, 0.4177], ["Ge", 0.1325, 0.364, 0.38], ["Ge", 0.3856, 0.1301, 0.3785], ["Ge", 0.1229, 0.8743, 0.3786], ["Ge", 0.3757, 0.6215, 0.3786], ["Ge", 0.6285, 0.3776, 0.3807], ["Ge", 0.8814, 0.1265, 0.3762], ["Ge", 0.6238, 0.8716, 0.3749], ["Ge", 0.8747, 0.6241, 0.3787], ["Ge", 0.0058, 0.2493, 0.3355], ["Ge", 0.2509, 0.004, 0.3378], ["Ge", 1.0, 0.7491, 0.3365], ["Ge", 0.2478, 0.4984, 0.3373], ["Ge", 0.5066, 0.2546, 0.3365], ["Ge", 0.7505, 0.0026, 0.3358], ["Ge", 0.4976, 0.7457, 0.3354], ["Ge", 0.7479, 0.5022, 0.3369], ["Ge", 0.125, 0.125, 0.2937], ["Ge", 0.375, 0.375, 0.2937], ["Ge", 0.125, 0.625, 0.2937], ["Ge", 0.375, 0.875, 0.2937], ["Ge", 0.625, 0.125, 0.2937], ["Ge", 0.875, 0.375, 0.2937], ["Ge", 0.625, 0.625, 0.2937], ["Ge", 0.875, 0.875, 0.2937], ["Ge", 0.0, 0.0, 0.2517], ["Ge", 0.25, 0.25, 0.2517], ["Ge", 0.0, 0.5, 0.2517], ["Ge", 0.25, 0.75, 0.2517], ["Ge", 0.5, 0.0, 0.2517], ["Ge", 0.75, 0.25, 0.2517], ["Ge", 0.5, 0.5, 0.2517], ["Ge", 0.75, 0.75, 0.2517], ["Ge", 0.125, 0.375, 0.2098], ["Ge", 0.375, 0.125, 0.2098], ["Ge", 0.125, 0.875, 0.2098], ["Ge", 0.375, 0.625, 0.2098], ["Ge", 0.625, 0.375, 0.2098], ["Ge", 0.875, 0.125, 0.2098], ["Ge", 0.625, 0.875, 0.2098], ["Ge", 0.875, 0.625, 0.2098], ["Ge", 0.0, 0.25, 0.1678], ["Ge", 0.25, 0.0, 0.1678], ["Ge", 0.0, 0.75, 0.1678], ["Ge", 0.25, 0.5, 0.1678], ["Ge", 0.5, 0.25, 0.1678], ["Ge", 0.75, 0.0, 0.1678], ["Ge", 0.5, 0.75, 0.1678], ["Ge", 0.75, 0.5, 0.1678], ["Ge", 0.125, 0.125, 0.1259], ["Ge", 0.375, 0.375, 0.1259], ["Ge", 0.125, 0.625, 0.1259], ["Ge", 0.375, 0.875, 0.1259], ["Ge", 0.625, 0.125, 0.1259], ["Ge", 0.875, 0.375, 0.1259], ["Ge", 0.625, 0.625, 0.1259], ["Ge", 0.875, 0.875, 0.1259], ["Ge", 0.0069, 0.9971, 0.0852], ["Ge", 0.2533, 0.2483, 0.0831], ["Ge", 0.0006, 0.4981, 0.0832], ["Ge", 0.2576, 0.7472, 0.0823], ["Ge", 0.5053, 0.9953, 0.0845], ["Ge", 0.7462, 0.2577, 0.084], ["Ge", 0.5022, 0.5013, 0.0815], ["Ge", 0.7501, 0.7498, 0.0822], ["Ge", 0.1287, 0.3761, 0.0419], ["Ge", 0.4, 0.1359, 0.0448], ["Ge", 0.1398, 0.8827, 0.0428], ["Ge", 0.3747, 0.6185, 0.0368], ["Ge", 0.6327, 0.3844, 0.0381], ["Ge", 0.8835, 0.133, 0.0496], ["Ge", 0.619, 0.8685, 0.0397], ["Ge", 0.8806, 0.6268, 0.0404], ["Ge", 0.9835, 0.2675, 0.0031], ["Ge", 0.2758, 0.0142, 0.0052], ["Ge", 0.0413, 0.7266, 0.0049], ["Ge", 0.2435, 0.4911, 0.9956], ["Ge", 0.4863, 0.2811, 0.997], ["Ge", 0.7614, 0.0054, 0.0122], ["Ge", 0.5231, 0.7209, 0.9929], ["Ge", 0.7513, 0.519, 0.9935], ["O", 0.4127, 0.5317, 0.9317], ["Ga", 0.9794, 0.0214, 0.753], ["O", 0.2904, 0.4908, 0.868], ["Si", 0.3165, 0.4073, 0.5847], ["Ga", 0.6623, 0.1527, 0.9311], ["O", 0.0328, 0.1865, 0.6008], ["O", 0.9656, 0.0989, 0.8635], ["O", 0.1124, 0.1015, 0.7645], ["Ga", 0.705, 0.8662, 0.8849], ["O", 0.6224, 0.7942, 0.8446], ["Ga", 0.4177, 0.5461, 0.7678], ["O", 0.8011, 0.518, 0.9386], ["Si", 0.7676, 0.4723, 0.7009], ["Ga", 0.1636, 0.0699, 0.4921], ["Ga", 0.3641, 0.8549, 0.9234], ["O", 0.7726, 0.2469, 0.9045], ["O", 0.131, 0.6842, 0.6014], ["O", 0.8203, 0.9153, 0.8478], ["O", 0.8772, 0.9071, 0.9948], ["O", 0.2315, 0.7357, 0.4686], ["Si", 0.944, 0.9176, 0.9535], ["Ga", 0.4406, 0.4686, 0.6711], ["O", 0.4438, 0.8016, 0.4907], ["Si", 0.1625, 0.2108, 0.5853], ["O", 0.5402, 0.2348, 0.9511], ["O", 0.3467, 0.0302, 0.7426], ["O", 0.4155, 0.0974, 0.6736], ["Si", 0.6367, 0.6633, 0.6606], ["Ga", 0.2547, 0.6571, 0.8605], ["O", 0.0475, 0.4774, 0.8098], ["Si", 0.9341, 0.9664, 0.8733], ["Ga", 0.4076, 0.1911, 0.631], ["O", 0.7819, 0.9903, 0.5004], ["O", 0.7361, 0.1966, 0.4616], ["O", 0.0878, 0.6704, 0.7646], ["O", 0.9803, 0.9503, 0.7065], ["O", 0.3857, 0.3724, 0.6278], ["Si", 0.7859, 0.1727, 0.7721], ["Si", 0.141, 0.6664, 0.6486], ["Si", 0.3103, 0.4488, 0.9157], ["Si", 0.0241, 0.4702, 0.6983], ["O", 0.8552, 0.8977, 0.4301], ["O", 0.6766, 0.4888, 0.739], ["Si", 0.7592, 0.609, 0.9004], ["O", 0.8879, 0.1979, 0.7372], ["Si", 0.0784, 0.9252, 0.6737], ["O", 0.3831, 0.3448, 0.5479], ["O", 0.4474, 0.8234, 0.7904], ["Si", 0.5397, 0.083, 0.56], ["O", 0.2819, 0.7534, 0.5456], ["O", 0.9528, 0.3673, 0.882], ["O", 0.5744, 0.0278, 0.4606], ["Ga", 0.8785, 0.2318, 0.8603], ["O", 0.2759, 0.2544, 0.8387], ["Si", 0.5041, 0.0245, 0.8695], ["O", 0.5459, 0.0392, 0.824], ["Ga", 0.5703, 0.3405, 0.7464], ["O", 0.6347, 0.6198, 0.9799], ["O", 0.0043, 0.3346, 0.6845], ["Si", 0.2108, 0.642, 0.5644], ["O", 0.2659, 0.525, 0.7912], ["O", 0.8835, 0.3763, 0.4377], ["O", 0.7234, 0.5489, 0.6636], ["O", 0.0013, 0.782, 0.9519], ["O", 0.546, 0.5633, 0.4613], ["Ga", 0.0799, 0.6573, 0.4871], ["O", 0.3485, 0.9398, 0.9674], ["O", 0.3637, 0.9006, 0.4238], ["O", 0.3887, 0.3765, 0.4413], ["O", 0.366, 0.3753, 0.9928], ["O", 0.818, 0.2411, 0.8119], ["O", 0.2699, 0.1908, 0.471], ["O", 0.992, 0.8758, 0.7902], ["Si", 0.9471, 0.0907, 0.6213], ["Ga", 0.5047, 0.6296, 0.9048], ["O", 0.8536, 0.5943, 0.8658], ["Si", 0.3439, 0.9931, 0.6936], ["O", 0.657, 0.2114, 0.7574], ["O", 0.0249, 0.9762, 0.6324], ["O", 0.0403, 0.8767, 0.8754], ["Ga", 0.6507, 0.7767, 0.5753], ["O", 0.423, 0.0842, 0.5333], ["Ga", 0.4303, 0.9796, 0.7937], ["O", 0.8728, 0.3654, 0.9837], ["O", 0.5321, 0.1599, 0.5992], ["O", 0.8967, 0.516, 0.7149], ["O", 0.0974, 0.7848, 0.67], ["O", 0.8619, 0.9548, 0.9164], ["O", 0.4554, 0.3963, 0.786], ["Si", 0.3089, 0.8156, 0.5037], ["O", 0.1275, 0.587, 0.5312], ["O", 0.0586, 0.0005, 0.9492], ["O", 0.7431, 0.0942, 0.9715], ["O", 0.4283, 0.9082, 0.8779], ["O", 0.2, 0.4617, 0.9452], ["O", 0.8443, 0.0686, 0.5905], ["O", 0.184, 0.3528, 0.5867], ["Ga", 0.9877, 0.513, 0.858], ["O", 0.0193, 0.2284, 0.9515], ["O", 0.2475, 0.9414, 0.5013], ["O", 0.6714, 0.7555, 0.6273], ["O", 0.2749, 0.6371, 0.6593], ["Ga", 0.3366, 0.2134, 0.5233], ["O", 0.6223, 0.7193, 0.7046], ["O", 0.2691, 0.1492, 0.6078], ["O", 0.7098, 0.7537, 0.4681], ["O", 0.8886, 0.148, 0.6607], ["O", 0.4257, 0.675, 0.8556], ["Si", 0.2228, 0.017, 0.771], ["O", 0.751, 0.7443, 0.9158], ["Si", 0.1232, 0.5366, 0.7755], ["O", 0.2873, 0.0254, 0.8129], ["O", 0.6437, 0.1352, 0.5294], ["O", 0.194, 0.1373, 0.9031], ["Ga", 0.3245, 0.3944, 0.8231], ["O", 0.8212, 0.0273, 0.7742], ["O", 0.5947, 0.6669, 0.5437], ["Ga", 0.8269, 0.8668, 0.7957], ["Ga", 0.0864, 0.7533, 0.9053], ["Ga", 0.8678, 0.3617, 0.9294], ["Ga", 0.8318, 0.8231, 0.4991], ["O", 0.4053, 0.5769, 0.7167], ["Ga", 0.3956, 0.7106, 0.6834], ["Si", 0.8902, 0.2517, 0.692], ["O", 0.1453, 0.6272, 0.9896], ["O", 0.3092, 0.5472, 0.5796], ["Si", 0.6816, 0.0874, 0.4855], ["O", 0.0958, 0.6117, 0.8808], ["O", 0.5435, 0.6304, 0.7906], ["Si", 0.1216, 0.1289, 0.944], ["O", 0.6264, 0.0163, 0.8972], ["O", 0.2048, 0.9896, 0.6823], ["O", 0.7734, 0.3349, 0.6888], ["O", 0.119, 0.4664, 0.7341], ["O", 0.4988, 0.3484, 0.6992], ["O", 0.5028, 0.6115, 0.6503], ["Si", 0.3056, 0.2054, 0.8826], ["O", 0.19, 0.8809, 0.7591], ["O", 0.192, 0.7582, 0.8247], ["O", 0.4927, 0.7589, 0.9405], ["O", 0.176, 0.1692, 0.5377], ["O", 0.0628, 0.5532, 0.6624], ["O", 0.6333, 0.5608, 0.8863], ["O", 0.4037, 0.8652, 0.6888], ["O", 0.6029, 0.9507, 0.5682], ["O", 0.0783, 0.5453, 0.4493], ["O", 0.341, 0.3134, 0.9105], ["Si", 0.5108, 0.7415, 0.8226], ["Ga", 0.6643, 0.6573, 0.7522], ["Si", 0.1142, 0.7939, 0.7873], ["O", 0.0341, 0.0597, 0.4618], ["Ga", 0.7642, 0.9865, 0.557], ["O", 0.7965, 0.8251, 0.5528], ["O", 0.7795, 0.7346, 0.7752], ["O", 0.9722, 0.7708, 0.4846], ["Ga", 0.561, 0.6914, 0.4932], ["O", 0.4276, 0.1339, 0.8838], ["O", 0.2493, 0.7519, 0.908], ["O", 0.2047, 0.1382, 0.9825]]}, "structure_after_r2scan": {"lattice_angstrom": [[11.361, 0.0, 0.0], [0.0, 11.361, 0.0], [0.0, 0.0, 33.852]], "sites_fractional": [["Ge", 0.9796, 0.9828, 0.4189], ["Ge", 0.2848, 0.2666, 0.4227], ["Ge", 0.9803, 0.4761, 0.415], ["Ge", 0.2709, 0.7734, 0.4171], ["Ge", 0.4901, 0.984, 0.4166], ["Ge", 0.7772, 0.2705, 0.4184], ["Ge", 0.4822, 0.4856, 0.4211], ["Ge", 0.7601, 0.7698, 0.4168], ["Ge", 0.1274, 0.3642, 0.3798], ["Ge", 0.3829, 0.1296, 0.3777], ["Ge", 0.1205, 0.8728, 0.3783], ["Ge", 0.373, 0.621, 0.3787], ["Ge", 0.6249, 0.3762, 0.3803], ["Ge", 0.8773, 0.1249, 0.3771], ["Ge", 0.6211, 0.8713, 0.375], ["Ge", 0.8711, 0.6225, 0.3777], ["Ge", 0.003, 0.2468, 0.3352], ["Ge", 0.2495, 0.0024, 0.3371], ["Ge", 0.9979, 0.7478, 0.3358], ["Ge", 0.2461, 0.4969, 0.3367], ["Ge", 0.5048, 0.2532, 0.3355], ["Ge", 0.7492, 0.0013, 0.3355], ["Ge", 0.4963, 0.7444, 0.335], ["Ge", 0.7455, 0.4999, 0.3359], ["Ge", 0.125, 0.125, 0.2937], ["Ge", 0.375, 0.375, 0.2937], ["Ge", 0.125, 0.625, 0.2937], ["Ge", 0.375, 0.875, 0.2937], ["Ge", 0.625, 0.125, 0.2937], ["Ge", 0.875, 0.375, 0.2937], ["Ge", 0.625, 0.625, 0.2937], ["Ge", 0.875, 0.875, 0.2937], ["Ge", 0.0, 0.0, 0.2517], ["Ge", 0.25, 0.25, 0.2517], ["Ge", 0.0, 0.5, 0.2517], ["Ge", 0.25, 0.75, 0.2517], ["Ge", 0.5, 0.0, 0.2517], ["Ge", 0.75, 0.25, 0.2517], ["Ge", 0.5, 0.5, 0.2517], ["Ge", 0.75, 0.75, 0.2517], ["Ge", 0.125, 0.375, 0.2098], ["Ge", 0.375, 0.125, 0.2098], ["Ge", 0.125, 0.875, 0.2098], ["Ge", 0.375, 0.625, 0.2098], ["Ge", 0.625, 0.375, 0.2098], ["Ge", 0.875, 0.125, 0.2098], ["Ge", 0.625, 0.875, 0.2098], ["Ge", 0.875, 0.625, 0.2098], ["Ge", 0.0, 0.25, 0.1678], ["Ge", 0.25, 0.0, 0.1678], ["Ge", 0.0, 0.75, 0.1678], ["Ge", 0.25, 0.5, 0.1678], ["Ge", 0.5, 0.25, 0.1678], ["Ge", 0.75, 0.0, 0.1678], ["Ge", 0.5, 0.75, 0.1678], ["Ge", 0.75, 0.5, 0.1678], ["Ge", 0.125, 0.125, 0.1259], ["Ge", 0.375, 0.375, 0.1259], ["Ge", 0.125, 0.625, 0.1259], ["Ge", 0.375, 0.875, 0.1259], ["Ge", 0.625, 0.125, 0.1259], ["Ge", 0.875, 0.375, 0.1259], ["Ge", 0.625, 0.625, 0.1259], ["Ge", 0.875, 0.875, 0.1259], ["Ge", 0.0041, 0.9988, 0.0855], ["Ge", 0.2505, 0.2487, 0.0833], ["Ge", 0.9978, 0.4986, 0.0833], ["Ge", 0.2544, 0.7491, 0.0824], ["Ge", 0.502, 0.9968, 0.0846], ["Ge", 0.7462, 0.2574, 0.0842], ["Ge", 0.5017, 0.5013, 0.0816], ["Ge", 0.7479, 0.7504, 0.0822], ["Ge", 0.1224, 0.3733, 0.0417], ["Ge", 0.3912, 0.1322, 0.0442], ["Ge", 0.1314, 0.8822, 0.0425], ["Ge", 0.3698, 0.6173, 0.0379], ["Ge", 0.6275, 0.3789, 0.0377], ["Ge", 0.8789, 0.1302, 0.0485], ["Ge", 0.6127, 0.8676, 0.0395], ["Ge", 0.8751, 0.6248, 0.0401], ["Ge", 0.9766, 0.265, 0.0024], ["Ge", 0.2665, 0.0096, 0.0053], ["Ge", 0.035, 0.7251, 0.0059], ["Ge", 0.2398, 0.4909, 0.9973], ["Ge", 0.4782, 0.2766, 0.9975], ["Ge", 0.753, 0.0036, 0.0123], ["Ge", 0.5146, 0.718, 0.9941], ["Ge", 0.7427, 0.5175, 0.9949], ["O", 0.4115, 0.5127, 0.9308], ["Ga", 0.9606, 0.0141, 0.7506], ["O", 0.2793, 0.4838, 0.8685], ["Si", 0.3097, 0.401, 0.5839], ["Ga", 0.6487, 0.1478, 0.931], ["O", 0.023, 0.1824, 0.5985], ["O", 0.9479, 0.0936, 0.8642], ["O", 0.0938, 0.0919, 0.7631], ["Ga", 0.689, 0.8613, 0.8844], ["O", 0.6086, 0.7886, 0.8436], ["Ga", 0.4015, 0.5389, 0.7669], ["O", 0.7886, 0.515, 0.939], ["Si", 0.7541, 0.4662, 0.7005], ["Ga", 0.1612, 0.0642, 0.4907], ["Ga", 0.352, 0.8467, 0.9245], ["O", 0.7583, 0.2426, 0.9044], ["O", 0.122, 0.6724, 0.5991], ["O", 0.806, 0.9088, 0.8476], ["O", 0.864, 0.9009, 0.9946], ["O", 0.2285, 0.7329, 0.4678], ["Si", 0.931, 0.9094, 0.9536], ["Ga", 0.4279, 0.4613, 0.6701], ["O", 0.4407, 0.7956, 0.4902], ["Si", 0.1537, 0.2059, 0.5834], ["O", 0.5277, 0.2317, 0.9507], ["O", 0.3289, 0.0222, 0.7423], ["O", 0.3979, 0.0909, 0.6736], ["Si", 0.6232, 0.6569, 0.6593], ["Ga", 0.2412, 0.6503, 0.8608], ["O", 0.0326, 0.4713, 0.8096], ["Si", 0.9189, 0.9602, 0.8735], ["Ga", 0.3954, 0.1822, 0.6302], ["O", 0.7752, 0.9911, 0.4987], ["O", 0.7276, 0.1995, 0.4618], ["O", 0.0723, 0.6627, 0.7641], ["O", 0.9641, 0.9395, 0.705], ["O", 0.3759, 0.3648, 0.6273], ["Si", 0.7715, 0.1654, 0.7715], ["Si", 0.1267, 0.6588, 0.6464], ["Si", 0.2989, 0.4413, 0.9163], ["Si", 0.0108, 0.4645, 0.6976], ["O", 0.8574, 0.8873, 0.4324], ["O", 0.6642, 0.4825, 0.7389], ["Si", 0.747, 0.6061, 0.901], ["O", 0.8724, 0.187, 0.7357], ["Si", 0.0619, 0.917, 0.6716], ["O", 0.377, 0.3386, 0.5474], ["O", 0.4292, 0.8168, 0.7911], ["Si", 0.5312, 0.0778, 0.5595], ["O", 0.277, 0.7478, 0.5451], ["O", 0.9364, 0.3634, 0.8815], ["O", 0.5669, 0.0282, 0.4603], ["Ga", 0.8626, 0.2273, 0.8601], ["O", 0.259, 0.2497, 0.8388], ["Si", 0.4882, 0.02, 0.8696], ["O", 0.5266, 0.0337, 0.8238], ["Ga", 0.557, 0.3355, 0.7464], ["O", 0.6237, 0.6144, 0.9816], ["O", 0.9915, 0.328, 0.6849], ["Si", 0.2071, 0.6342, 0.5629], ["O", 0.2509, 0.5171, 0.7909], ["O", 0.8764, 0.3774, 0.4373], ["O", 0.7087, 0.5419, 0.6633], ["O", 0.9902, 0.7749, 0.952], ["O", 0.5457, 0.5579, 0.4605], ["Ga", 0.077, 0.6562, 0.4867], ["O", 0.3412, 0.9316, 0.9686], ["O", 0.3577, 0.9024, 0.4247], ["O", 0.3829, 0.376, 0.4405], ["O", 0.3571, 0.37, 0.9945], ["O", 0.8065, 0.2338, 0.8109], ["O", 0.2668, 0.1863, 0.4693], ["O", 0.9755, 0.8668, 0.7898], ["Si", 0.9361, 0.0883, 0.6191], ["Ga", 0.4935, 0.6208, 0.9049], ["O", 0.8451, 0.596, 0.8673], ["Si", 0.3278, 0.9849, 0.6931], ["O", 0.6425, 0.2059, 0.7576], ["O", 0.0123, 0.9733, 0.6307], ["O", 0.026, 0.8714, 0.8755], ["Ga", 0.6458, 0.7733, 0.5736], ["O", 0.4147, 0.0806, 0.5331], ["Ga", 0.4105, 0.9726, 0.7939], ["O", 0.8639, 0.3611, 0.9834], ["O", 0.5219, 0.1513, 0.5996], ["O", 0.8833, 0.51, 0.7143], ["O", 0.0769, 0.777, 0.6664], ["O", 0.8476, 0.9459, 0.9166], ["O", 0.4415, 0.3902, 0.7859], ["Si", 0.3055, 0.8106, 0.503], ["O", 0.1297, 0.5766, 0.5287], ["O", 0.0435, 0.9951, 0.9499], ["O", 0.7313, 0.0912, 0.9713], ["O", 0.4152, 0.903, 0.8792], ["O", 0.1933, 0.4677, 0.9467], ["O", 0.8307, 0.0662, 0.5896], ["O", 0.1766, 0.3476, 0.5855], ["Ga", 0.9746, 0.5085, 0.8579], ["O", 0.0109, 0.2249, 0.9509], ["O", 0.2446, 0.9369, 0.5018], ["O", 0.6597, 0.7481, 0.626], ["O", 0.2593, 0.6333, 0.6595], ["Ga", 0.3305, 0.2099, 0.5213], ["O", 0.606, 0.7122, 0.7034], ["O", 0.2561, 0.1429, 0.6077], ["O", 0.7085, 0.7481, 0.4674], ["O", 0.8789, 0.144, 0.6591], ["O", 0.4126, 0.6687, 0.8561], ["Si", 0.2046, 0.0085, 0.7702], ["O", 0.7325, 0.741, 0.9164], ["Si", 0.1084, 0.5293, 0.7752], ["O", 0.267, 0.0187, 0.8124], ["O", 0.636, 0.1315, 0.5294], ["O", 0.1784, 0.1231, 0.9019], ["Ga", 0.311, 0.3885, 0.8231], ["O", 0.8045, 0.0199, 0.7736], ["O", 0.5895, 0.662, 0.5429], ["Ga", 0.8111, 0.8605, 0.7956], ["Ga", 0.0733, 0.7477, 0.905], ["Ga", 0.8534, 0.3578, 0.9293], ["Ga", 0.8308, 0.8248, 0.4966], ["O", 0.3921, 0.5697, 0.7159], ["Ga", 0.3829, 0.7035, 0.6826], ["Si", 0.8769, 0.2453, 0.691], ["O", 0.1497, 0.6352, 0.9931], ["O", 0.3049, 0.5413, 0.5799], ["Si", 0.6741, 0.0882, 0.4846], ["O", 0.0841, 0.6041, 0.8815], ["O", 0.5267, 0.6243, 0.7899], ["Si", 0.1089, 0.1212, 0.9436], ["O", 0.6124, 0.013, 0.8964], ["O", 0.1885, 0.9782, 0.6822], ["O", 0.7602, 0.3285, 0.6888], ["O", 0.105, 0.4601, 0.7336], ["O", 0.4861, 0.3443, 0.6995], ["O", 0.4889, 0.6049, 0.6495], ["Si", 0.2872, 0.1973, 0.8824], ["O", 0.1742, 0.8716, 0.7591], ["O", 0.1748, 0.7485, 0.8247], ["O", 0.4777, 0.7476, 0.9413], ["O", 0.1704, 0.1645, 0.5363], ["O", 0.0497, 0.5456, 0.6613], ["O", 0.6233, 0.556, 0.8855], ["O", 0.3899, 0.8578, 0.689], ["O", 0.5944, 0.946, 0.5675], ["O", 0.0689, 0.5462, 0.4489], ["O", 0.3132, 0.3029, 0.9124], ["Si", 0.4959, 0.7346, 0.8224], ["Ga", 0.6468, 0.651, 0.7512], ["Si", 0.0976, 0.7856, 0.7872], ["O", 0.03, 0.0547, 0.4616], ["Ga", 0.7546, 0.9844, 0.5547], ["O", 0.7889, 0.8241, 0.5507], ["O", 0.7601, 0.7312, 0.7741], ["O", 0.9776, 0.776, 0.4902], ["Ga", 0.5591, 0.6862, 0.492], ["O", 0.412, 0.1303, 0.8836], ["O", 0.2362, 0.7466, 0.9079], ["O", 0.1947, 0.1312, 0.9814]]}, "definitions": "The barrier for holes is the channel's valence edge less the insulator's, and that for electrons is the insulator's conduction edge less the channel's. By our own rule, the glass's valence edge passes over one filled level for every 20 anions, which in oxides usually puts it 0.2 to 0.7 eV under the highest, and with nitrogen can put it further. Its conduction edge passes over up to as many empty levels that are spread over fewer than ten atoms.", "run_times": ["r²SCAN and HSE06 on the channel's crystal in our DFT code (8 atoms): 44 s on 16 vCPUs (Intel Xeon).", "melt, quench and vibrations of the glass with PET-MAD, 6 runs (121 atoms): 2,472 to 2,570 s each on 4 vCPUs (AMD EPYC).", "r²SCAN relaxation of the glass in our DFT code, 6 runs (121 atoms): 271 to 536 s each on 16 vCPUs (AMD EPYC, Intel Xeon).", "levels of the glass in our DFT code, once with HSE06 and twice with dielectric-dependent PBE0, 6 runs (121 atoms): 306 to 722 s each on 16 vCPUs (AMD EPYC).", "melt and quench of the insulator on the channel with PET-MAD, 10 runs (247 atoms): 637 to 1,507 s each on 16 vCPUs (AMD EPYC).", "r²SCAN relaxation of the stack in our DFT code, 10 runs (247 atoms): 247 to 859 s each on 16 vCPUs (AMD EPYC, Intel Xeon)."]}